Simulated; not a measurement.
{"formula": "K3Lu(PO4)2", "space_group": "P2_1/m", "property": "refractive index and optical absorption", "method": {"name": "r²SCAN by independent particles, moved to HSE06's gap, without excitons, local fields, phonons or spin–orbit coupling", "program": "dft", "known_error": "In our tests on 54 crystals with direct gaps over 1.2 eV, it missed the refractive index measured below the gap by 3% on average, while Abbe numbers were about a quarter too high, and absorption near the edge was often only half the measured."}, "notes": ["r²SCAN puts lutetium's filled 4f level too high, so it may form the valence top here or mix into it, where a real crystal's doesn't.", "The onsets share the error of HSE06's gap. In our tests on 19 crystals other than halides to which it gave over 6 eV, HSE06 missed the measured gap, mostly an edge of absorption, by 0.65 eV on average, and was usually too narrow.", "The remaining notes are on the crystal's structure and ground state.", "The gap in r²SCAN is typically 20 to 30% too narrow, by our tests."], "values": {"refractive_index_at_long_wavelengths": 1.62, "electronic_permittivity": 2.63, "refractive_index_at_589_nm": 1.63, "refractive_index_at_589_nm_by_polarisation": {"at 9° from a": 1.63, "along b": 1.63, "nearly perpendicular to the ab plane": 1.64}, "birefringence_at_long_wavelengths": 0.015, "birefringence_at_589_nm": 0.016, "abbe_number": 72, "onset_of_direct_absorption_at_1_per_μm_eV": 7.79, "onset_above_band_gap_eV": 0.92, "onset_of_direct_absorption_at_10_per_μm_eV": 8.2, "direct_absorption_at_589_nm_per_μm": 0, "efficiency_of_an_ideal_solar_cell_0.5_μm_thick_by_direct_absorption_percent": 0.0}, "structure": {"cell": {"a": 7.679, "b": 5.605, "c": 9.391, "beta": 92.07}, "sites": [["K", "2e", 0.0012, 0.25, 0.2048], ["K", "2e", 0.2801, 0.25, 0.9223], ["K", "2e", 0.8128, 0.25, 0.5775], ["Lu", "2e", 0.5246, 0.25, 0.2657], ["P", "2e", 0.2825, 0.25, 0.571], ["P", "2e", 0.7275, 0.25, 0.9021], ["O", "2e", 0.1232, 0.25, 0.4705], ["O", "2e", 0.4482, 0.25, 0.4835], ["O", "2e", 0.6645, 0.25, 0.0571], ["O", "2e", 0.9257, 0.25, 0.8994], ["O", "4f", 0.2828, 0.0262, 0.6693], ["O", "4f", 0.3454, 0.5241, 0.1749]], "relaxed_in": "r²SCAN", "starting_structure": "a calculated one from the Materials Project"}, "ground_state": {"method": "r²SCAN", "program": "dft", "energy_above_hull_meV_per_atom": 0, "magnetic_order": "none"}, "notes_on_the_results": {"notes": ["Every transition is moved up by 1.06 eV, which makes the least direct gap 6.88 eV, as in HSE06. That is also its band gap, to within 0.02 eV.", "The transition across r²SCAN's least direct gap, at Γ, is forbidden or nearly so: its Kane energy 2|p|²/m is under 0.01 eV. The first transition at that point whose mean Kane energy is 1 eV or more lies 1.09 eV higher.", "Direct absorption that is under 1 per μm, but can still matter in a thick piece, begins at the least direct gap of 6.88 eV.", "Some polarisation reaches 1 per μm at 7.66 eV, and at 7.96 eV all of them do, a spread of 0.30 eV. The first polarisation lies along b and the last at 36° from a, 90° apart.", "Up to 14 eV, the mean ε₂, smoothed, has peaks of 2.3 at 8.8 eV and 2.9 at 11.5 eV."]}, "run_times": {"this_property": ["HSE06 single point with band energies (28 atoms, 18 k-points, bands at 6 k-points): 46 s on 16 vCPUs (Intel Xeon).", "r²SCAN single point with independent-particle optics, 2 runs (28 atoms, 48 k-points): 19 s (1 k-point for the optics, 69 empty bands) and 4.1 min (102 empty bands) on 16 vCPUs (AMD EPYC).", "Together these used 83 vCPU-minutes."]}}